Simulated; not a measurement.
{"formula": "Ba5Ga2Sb", "space_group": "I4/mcm", "property": "Bader charges", "method": {"name": "r²SCAN, with Bader's analysis of the density", "program": "our DFT code", "known_error": "In our tests on over 100 crystals, our DFT code's and VASP's mean charges of an element differed by 0.01 e in the median, and by about 0.3 e at most, in perchlorates, where our DFT code's match a calculation with all the electrons."}, "notes": ["A Bader charge is not an oxidation state: in a salt it's usually smaller, and in an alloy it also counts how the atoms share the space.", "Our own script averages the atoms' charges, and gives any maximum of the density on a bond between two like atoms of a non-metal or metalloid to those atoms.", "Electrons between the atoms, as in an electride, count as an atom's unless the density has a maximum there.", "The values leave out spin–orbit coupling."], "caution": "The crystal's structure or ground state is in some doubt; see the notes after the results.", "structure": {"cell": {"a": 8.947, "c": 16.24}, "sites": [["Ba", "4c", 0, 0, 0], ["Ba", "16l", 0.1781, 0.6781, 0.1434], ["Ga", "8h", 0.3983, 0.8983, 0], ["Sb", "4a", 0, 0, 0.25]], "relaxed_in": "r²SCAN", "starting_structure": "a calculated one from the Alexandria database"}, "values": {"mean_charges_e": {"Ba": 1.03, "Ga": -1.53, "Sb": -2.01}, "mean_basin_volumes_Å3": {"Ba": 35.4, "Ga": 43.0, "Sb": 59.6}, "electrons_outside_the_atoms_per_formula_unit": 0.1}, "ground_state": {"method": "r²SCAN", "program": "our DFT code", "energy_above_hull_meV_per_atom": 0, "magnetic_order": "ferromagnetic", "kind_of_order_is_decided_in_this_method": false}, "notes_on_the_results": {"notes": ["The density has maxima away from the nuclei, whose 0.10 electrons per formula unit belong to no atom.", "The remaining notes are on the crystal's structure and ground state.", "The magnetic order is undecided, since the lowest states are too close to rank with confidence. DFT often gives a metal weak moments that the real one lacks, so this one's may not be real."]}, "run_times": {"this_property": ["Our DFT code, r²SCAN single point with Bader charges (16 atoms, 147 k-points, spin-polarised): 35 s on 16 vCPUs (AMD EPYC)."]}}